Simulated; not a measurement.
{"formula": "AgPtAsS2", "space_group": "Cmc2_1", "property": "band gap", "method": {"name": "HSE06, without phonons or spin–orbit coupling, but for the values that name the coupling", "program": "dft", "known_error": "In our tests on nine compounds of Pd, Pt or Ir without moments, none an oxide, fluoride or chloride, HSE06 missed the measured gap by 0.3 eV on average, either way."}, "notes": ["HSE06's band edges were sought on its k-mesh, at points where the ground state's bands lie at or near their edges, and where its own levels pointed to a narrower gap. So a place that symmetry doesn't fix is usually taken from those bands, and is only rough.", "The change that spin–orbit coupling makes to the gap is from HSE06 made self-consistent with it.", "Coordinates of k are in the reciprocal axes of the conventional cell."], "structure": {"cell": {"a": 3.789, "b": 17.255, "c": 5.93}, "sites": [["Ag", "4a", 0, 0.0373, 0], ["Pt", "4a", 0, 0.316, 0.0099], ["As", "4a", 0, 0.2676, 0.4019], ["S", "4a", 0, 0.0989, 0.6107], ["S", "4a", 0, 0.3695, 0.6374]], "relaxed_in": "r²SCAN", "starting_structure": "a calculated one, made by putting other elements into a structure from the Materials Project or the Crystallography Open Database and relaxing it with the learned potential PET-OMat"}, "values": {"band_gap_eV": 0.71, "gap_type": "indirect", "valence_top_at": "zone-boundary point k = (0, 1, 0)", "conduction_bottom_at": "near k = (0.35, 0, 0.41)", "least_direct_gap_eV": 1.12, "least_direct_gap_at": "near k = (0, 1, 0.35)", "band_gap_with_spin_orbit_eV": 0.69, "least_direct_gap_with_spin_orbit_eV": 1.18}, "ground_state": {"method": "r²SCAN", "program": "dft", "energy_above_hull_meV_per_atom": 0, "band_gap_eV": 0.24, "band_gap_with_spin_orbit_eV": 0.21, "magnetic_order": "none"}, "run_times": {"this_property": ["HSE06 single point with band energies, 2 runs (10 atoms): 27 s (36 k-points, bands at 2 k-points) and 70 s (135 k-points, bands at 9 k-points) on 16 vCPUs (AMD EPYC).", "HSE06 single point (10 atoms, 135 k-points): 2.5 min on 16 vCPUs (AMD EPYC).", "HSE06+SOC single point with band energies (10 atoms, 36 k-points, bands at 2 k-points): 3.9 min on 16 vCPUs (AMD EPYC).", "Together these used 2.2 vCPU-hours."]}}